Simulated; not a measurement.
{"formula": "Mg2Ga2Se2S3", "space_group": "P-3m1", "property": "band gap", "method": {"name": "HSE06, without phonons or spin–orbit coupling, but for the values that name the coupling", "program": "dft", "known_error": "In our tests on 150 semiconductors to which it gave 1 to 4 eV, HSE06 missed the measured gap by 0.3 eV on average, and was up to about 1 eV too narrow in ionic ones."}, "values": {"band_gap_eV": 2.52, "gap_type": "direct", "valence_top_at": "Γ", "conduction_bottom_at": "Γ", "least_direct_gap_eV": 2.52, "band_gap_with_spin_orbit_eV": 2.48}, "structure": {"cell": {"a": 3.777, "c": 15.534}, "sites": [["Mg", "2d", "1/3", "2/3", 0.0964], ["Ga", "2d", "1/3", "2/3", 0.6789], ["Se", "2d", "1/3", "2/3", 0.3934], ["S", "1a", 0, 0, 0], ["S", "2d", "1/3", "2/3", 0.8193]], "relaxed_in": "r²SCAN+rVV10", "starting_structure": "a calculated one, made by putting other elements into a structure from the Materials Project or the Crystallography Open Database and relaxing it with the learned potential PET-OMat"}, "ground_state": {"method": "r²SCAN+rVV10", "program": "dft", "energy_above_hull_meV_per_atom": 2, "band_gap_eV": 1.99, "magnetic_order": "none"}, "notes_on_the_results": {"notes": ["The gap with spin–orbit coupling is HSE06's, less the 0.04 eV that the coupling takes from the gap in r²SCAN on this structure."]}, "run_times": {"this_property": ["HSE06 single point (9 atoms, 72 k-points): 11 s on 16 vCPUs (AMD EPYC).", "r²SCAN single point, 2 runs (9 atoms): 5 s (72 k-points) and 9 s (225 k-points) on 4 vCPUs (Intel Xeon 6975P-C).", "r²SCAN single point with band energies, 2 runs (9 atoms, 72 k-points): 4 s (bands at 3 k-points) and 7 s (bands at 38 k-points) on 4 vCPUs (Intel Xeon 6975P-C).", "r²SCAN+SOC single point with band energies (9 atoms, 72 k-points, with a search for the band edges over many further k-points): 8 s on 16 vCPUs (AMD EPYC).", "Together these used 6.7 vCPU-minutes.", "Of these, the runs added for a study of the band edges with spin–orbit coupling (methods run: r²SCAN, r²SCAN+SOC) used 3.8 vCPU-minutes.", "A calculation may also rest on runs that weren't added for it."]}}